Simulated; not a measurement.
{"material": "amorphous In₄₀Sn₂₉Ge₁₉Zn₁₂ oxide", "nominal_atomic_percent": {"Ge": 7.09, "In": 14.93, "O": 62.69, "Sn": 10.82, "Zn": 4.48}, "how_its_cells_were_made": "The learned potential PET-MAD-S 1.6 cooled 6 melts of about 99 atoms (starting temperature 3200 to 4100 K) at 69 to 90 K/ps, with its pressure corrected to DFT's, to 45% of their starting temperature, and then to 300 K in a few ps. VASP, in r²SCAN+rVV10 without spin, then relaxed each glass's atoms and volume at 0 K. Springs kept the hot anions from pairing. So fast a quench leaves more disorder than a real glass has, and the composition may really crystallise or unmix.", "cell": "Number 4 of 6. One cell's values scatter about the glass's.", "atoms_in_the_cell": {"Ge": 7, "In": 16, "O": 63, "Sn": 10, "Zn": 5}, "structure": {"method": "A learned potential's quench, last relaxed in r²SCAN+rVV10 by our DFT code.", "cubic_cell_side_angstrom": 10.881, "positions_angstrom": {"Ge": [[1.01, 0.23, 10.1], [5.19, 8.1, 7.13], [9.15, 2.35, 7.25], [4.37, 4.36, 7.9], [5.98, 10.25, 0.08], [8.99, 8.05, 5.89], [8.68, 3.94, 10.74]], "In": [[3.51, 1.85, 10.32], [4.02, 9.18, 3.78], [1.52, 5.97, 6.6], [10.75, 4.17, 1.81], [6.06, 6.65, 4.72], [6.42, 2.19, 8.73], [0.44, 3.64, 8.78], [1.77, 6.93, 2.82], [6.43, 3.17, 5.17], [9.89, 10.02, 1.24], [4.09, 1.06, 5.25], [9.27, 1.47, 3.7], [3.48, 8.98, 9.93], [9.56, 4.76, 5.04], [7.61, 5.46, 7.99], [1.63, 3.59, 4.69]], "O": [[1.22, 5.59, 1.25], [0.9, 7.81, 7.32], [2.26, 3.27, 2.71], [3.34, 8.03, 2.12], [8.02, 1.1, 7.8], [0.41, 8.57, 2.39], [2.14, 8.48, 4.63], [6.12, 9.55, 7.58], [2.14, 0.5, 0.54], [5.82, 8.23, 3.05], [4.16, 5.49, 9.19], [6.21, 6.7, 6.92], [3.72, 8.09, 8.05], [9.52, 5.58, 3.06], [1.43, 5.69, 4.46], [10.33, 3.3, 10.6], [5.69, 10.41, 4.62], [8.7, 2.73, 5.61], [4.53, 2.94, 4.31], [2.41, 2.19, 5.94], [4.28, 2.1, 1.38], [4.42, 2.69, 8.63], [8.7, 9.34, 7.05], [7.62, 8.11, 4.76], [10.74, 1.85, 7.72], [5.19, 8.47, 0.13], [7.69, 7.11, 9.19], [7.35, 4.96, 4.56], [7.23, 3.91, 9.77], [6.86, 6.35, 1.29], [3.11, 10.57, 6.65], [9.09, 6.37, 6.5], [10.24, 0.31, 10.47], [2.14, 3.51, 10.09], [8.28, 0.32, 2.05], [9.12, 3.9, 8.08], [3.27, 4.8, 6.62], [6.12, 3.77, 1.91], [8.52, 3.22, 1.5], [6.09, 4.08, 7.26], [8.51, 8.52, 1.99], [10.85, 0.31, 2.84], [0.24, 0.01, 5.67], [7.54, 9.48, 10.52], [4.56, 10.77, 9.96], [8.37, 10.64, 4.7], [9.99, 8.25, 10.49], [10.31, 8.28, 4.78], [2.82, 0.07, 3.71], [1.44, 9.58, 9.31], [5.88, 1.47, 6.44], [6.63, 1.2, 10.63], [0.98, 5.68, 8.93], [2.23, 7.41, 10.46], [0.33, 4.25, 6.38], [5.81, 10.68, 1.82], [4.54, 8.0, 5.51], [7.18, 1.97, 3.64], [9.21, 5.6, 0.21], [3.97, 5.34, 0.99], [10.55, 3.18, 3.7], [1.89, 1.21, 8.9], [4.72, 5.76, 3.36]], "Sn": [[2.54, 5.41, 10.48], [1.48, 0.8, 6.96], [7.09, 10.73, 6.22], [0.76, 9.82, 4.07], [7.19, 9.75, 3.2], [4.23, 3.9, 2.5], [8.2, 7.37, 0.21], [0.59, 7.69, 9.32], [5.0, 7.0, 1.61], [6.7, 1.84, 1.69]], "Zn": [[2.47, 8.76, 6.57], [7.61, 4.9, 2.5], [9.74, 7.45, 3.08], [7.8, 9.0, 8.69], [2.56, 1.31, 2.27]]}}, "density": {"method": "The volume that VASP's r²SCAN+rVV10 gave after the learned potential's quench.", "known_error": "It was 4% from the measured density (root mean square) in 45 oxide glasses and dense films.", "g_per_cm3": 6.27}, "thermal_conductivity": {"method": "Calculated by the harmonic theory of Allen and Feldman, in r²SCAN+rVV10 without spin, by our plane-wave PAW DFT code. That relaxed the cell's atoms again at its volume, to 0.003 eV/Å, and found its force constants by perturbation theory, at 500 eV and Γ. They were interpolated to 4×4×4 wavevectors, with the long-ranged forces of the Born charges. A mode's diffusivity sums its couplings to the others by the heat flux, and we gave that sum's delta function a Gaussian's standard deviation of 1.1 meV, which is four spacings of the lower half of the modes. The modes have Bose–Einstein statistics, and the structure is frozen at every temperature. Anharmonicity, the long free paths of sound waves, any electrons' heat and a film's interfaces are left out.", "known_error": "It usually reads low, and it failed its check on films. For about 55 bulk oxide glasses at room temperature, it gave a median 0.8 of the measured value, and 0.65 to 1.1 for eight in ten. About a quarter of those were measured as diffusivities, which we multiplied by our own heat capacities. For 19 oxide and nitride films the median was 0.8 too, but that range was 0.5 to 1.6, and it predicted the changes between one laboratory's films no better than assuming none. In–Zn and In–Ga–Zn oxides read 0.45 to 0.75, and no oxide of Hf or Zr could be checked. Other temperatures are nearly unchecked, and the cold values can be much lower still, as Si₃N₄'s was at 100 K.", "at_300_k_w_per_m_k": 0.701, "along_x_y_and_z_at_300_k_w_per_m_k": [0.694, 0.75, 0.659], "by_temperature_w_per_m_k": {"100 K": 0.392, "150 K": 0.517, "200 K": 0.602, "250 K": 0.661, "300 K": 0.701, "400 K": 0.75, "500 K": 0.777, "600 K": 0.792}}, "dielectric_response": {"method": "Perturbation theory in r²SCAN+rVV10 by our DFT code, on a shifted 2×2×2 mesh, with the ions' part from the harmonic modes at Γ. One soft mode can dominate that part in a cell.", "known_error": "These weren't themselves checked against measurements. In 356 oxide cells both constants were a median 2% above those of a method in VASP, whose static constant erred by about 25% against measured oxides. That one was 1.6 to 1.8 times too high for five of nine films with much La or Zr, and only 0.4 to 0.6 of the four highest measured constants, those of Nb₂O₅, SrTa₂O₆, LaLuO₃ and a bismuth borate.", "electronic_dielectric_constant": 4.16, "static_dielectric_constant": 14.8, "mean_born_charges_e": {"Ge": 3.34, "In": 3.34, "O": -2.03, "Sn": 4.06, "Zn": 2.12}}, "run_times": ["r²SCAN+rVV10 relaxation, perturbation theory with a field and Allen–Feldman sums in our DFT code (101 atoms): 631 s on 16 vCPUs (AMD EPYC)."]}